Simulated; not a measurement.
{"property": "capture of carriers at a defect's level", "host": "α-Al₂O₃", "formula": "Al2O3", "space_group": "R-3c", "defect": "Hf on a site of Al next to a vacancy of O", "symbol": "Hf_Al–v_O", "level": "(-1/-2)", "method": "Every value is calculated by DFT, and not measured, in our plane-wave PAW DFT code. Each is under its method's name: the screened hybrid HSE06; DD-r²SCAN, which is r²SCAN with a share of 1/ε∞ = 0.322 of unscreened exact exchange; the middle-range hybrid HISS; or plain r²SCAN, whose gap is too narrow. The cell has 190 sites, on r²SCAN's lattice, with one mean-value k-point and smooth cutoffs centred on 510 eV (HSE06 and HISS) and 540 eV (DD-r²SCAN and r²SCAN). Each charge's start came from a search of many sites, shapes and spins in r²SCAN and HSE06, on an earlier build. HSE06 relaxed those starts. To find two states that a downhill path joins, one charge's structure is then given the other charge and relaxed. Each method relaxed both states at those spins, and followed each along the line through the minima, with closed shells kept unpolarised. Lower electronic states were searched for at both minima's structures, and not at the other points. The points take a looser SCF tolerance than the default, which moved a test's energy by under 0.2 meV. Where the carrier leaves its orbital on the defect, the difference of the two curves is extended as a straight line. Levels have Kumagai and Oba's correction (Phys. Rev. B 89, 195205), and count from that method's own band edges. The ions beyond the cell are added, as a second vibration that a point charge displaces, to the relaxation energies, Huang–Rhys factors, light, barriers and cross-sections. Cross-sections follow Alkauskas, Yan and Van de Walle (Phys. Rev. B 90, 075202), on each method's anharmonic curves. All take HSE06's electron–phonon coupling with the bands within 26 meV of the edge, uncorrected for the cell's charge, and a point charge's Sommerfeld factor at HSE06's harmonic mean mass. That analysis is by our own code. There is no spin–orbit coupling, dispersion term, vibrational entropy or narrowing of the gap by vibrations.", "lab_check": {"result": "This kind missed most of the marks that were set before it was compared with measurements. Only its levels passed. The figures are HSE06's, mostly for Si, Ge and GaN, and no gate oxide or silicon nitride was checked.", "levels": "Passed in HSE06 and DD-r²SCAN, and missed in the other two. 55 of 57 were found, and missed by 0.13 eV on average (10% of the gap), and by up to 0.67. DD-r²SCAN's missed by 0.13, HISS's by 0.18 and r²SCAN's by 0.28. Differences within a host missed by 0.14 eV, which is 90% of their mean size, though those over 0.2 eV had the right sign in 93% of pairs. The only three in oxides (Ga₂O₃ and ZnO) were all about 0.4 eV too shallow (34 to 71% of their depth). HSE06's gaps of GaN and AlN are 8% too narrow, and the other hybrids' 5 to 16% too wide. Oxides' gaps may be further off.", "relaxation_energies": "Missed. 20 were too large by 0.17 eV on average (53% of the measured mean), as an offset and not a factor, and the other hybrids' were larger still. In GaN about 0.07 eV of that comes from how the measured ones are defined. Changes within a host were good to 28%, and those over 0.1 eV had the right sign in 96% of pairs. Ten phonon energies were 37% too low, largely as they leave out the ions beyond the cell.", "light": "Missed. All 16 energies were too low, by 0.45 eV on average (17%; DD-r²SCAN's missed by 12% and HISS's by 11%) and by up to 1.3 in ZnO, though changes over 0.2 eV within a host all had the right sign. Ten widths in GaN were within 11% on average, but their order was unreliable.", "cross_sections": "Missed badly. 30 of 44 got a value. The 16 that release under three times their relaxation energy were off by a median factor of 10, and by up to 10⁵. The other 14 were off by a median factor of about 6,000, and by up to 10¹⁰ or more, nearly all too low, as were all 7 at attractive centres.", "barriers": "Missed. The cross-sections' own had a value for only 11, which missed by 0.02 eV on average, or as much as their size. Of the 16 classical barriers on the curves, 8 were under 0.1 eV, and the rest were 0.12 to 2.3 eV. So a high barrier or a small cross-section here doesn't show that the real capture is slow."}, "known_error": "A random sample, of 69 levels of 25 defects, was repeated in HSE06 in a cell about twice as large, at one k-point. In gaps over 2 eV the levels moved by 0.3% of the gap on average, the relaxation energies by 1.5% of their mean and the barriers by 5% of theirs. In narrower gaps those were 1.3%, 7% and 27%, the last mostly in a few cases. Cross-sections typically moved under twofold, but at worst by over 10⁵ (in Ge). By the later, fuller set of those repeats, about one in nine distances between the minima, and one in seven Huang–Rhys factors, moved by 10% or more. Searching 26 crossings in all coordinates changed their barriers by about 20% of their mean, and lowered 5 by over 0.1 eV. In a small cell, VASP's HSE06 repeated 172 sums of the two relaxation energies to 0.3% of their mean in the wider gaps, and to 0.5% in the narrower. In one more it ended in another electronic state, and was 55% higher. A barrier that rests on an extended curve is rough. Searching 61 defects again, with three times the random moves, found a lower state at 7 of their 183 stable charges (4%).", "definitions": "Q is the mass-weighted distance along the straight line from the higher charge's minimum (x = 0) to the lower's (x = 1). A charge's relaxation energy is its energy at the other's structure above its own minimum. Its phonon energy is from the cell's curvature along Q about that minimum, and its Huang–Rhys factor counts the phonons in its relaxation. A barrier on the curves is the least classical energy at which the two states meet, with the carrier at its band's edge. Tunnelling or a crossing off the line can make a real activation energy far lower, and a repulsive centre's field adds to it. Marcus's is (released − λ)²/4λ, for the mean relaxation energy λ, where the two are within twofold. A capture is inverted if it releases more than the final charge's relaxation energy. Light's energies are vertical ones, between the level and that band's edge. They're given where they lie in the gap and both charges keep the carrier on the defect, and don't show that it glows. A width is at half height, for a Gaussian. It takes one vibration along the line for all those in the cell, and so is narrower than they would give wherever soft and stiff ones both take part. A cross-section is for direct capture by many phonons alone, into one final structure, and is the coefficient over √(3kT/m), with the density-of-states mass. It leaves out capture through excited or hydrogen-like states, other vibrations, Auger capture and light, so a real one can be far larger. The carrier is taken to be in its band, though many oxides trap holes by themselves. A host's atom between the sites, with an empty site beside it, has sometimes just swung aside by about 1 Å, with its bonds whole. A small v is a vacancy.", "notes_with_values_in_HSE06_unless_they_name_another_method": ["Some of these results are doubtful; see the notes after them."], "band_gap_eV": {"HSE06": 8.11, "DD-r²SCAN": 10.15, "HISS": 9.45, "r²SCAN": 7.15}, "level_above_valence_band_eV": {"HSE06": 6.84, "DD-r²SCAN": 8.08, "HISS": 7.6, "r²SCAN": 6.13}, "distance_between_the_minima_u½Å": {"HSE06": 2.17, "DD-r²SCAN": 2.29, "HISS": 2.26, "r²SCAN": 2.14}, "longest_move_of_an_atom_Å": {"HSE06": 0.27, "DD-r²SCAN": 0.29, "HISS": 0.28, "r²SCAN": 0.27}, "part_of_each_relaxation_energy_from_ions_beyond_the_cell_eV": 0.39, "states": [{"charge": -1, "net_spin_μB": 2, "structure_in_HSE06": "One Hf lies 0.37 Å from a 6-fold site of Al, with 5 O at 2.06 to 2.28 Å and 2 Al at 2.60 to 2.62 Å. A 4-fold site of O is empty, 1.61 Å from the Hf.", "relaxation_energy_eV": {"HSE06": 1.32, "DD-r²SCAN": 1.4, "HISS": 1.4, "r²SCAN": 1.3}, "phonon_energy_meV": {"HSE06": 41, "DD-r²SCAN": 40, "HISS": 41, "r²SCAN": 41}, "Huang_Rhys_factor": {"HSE06": 26.0, "DD-r²SCAN": 29.0, "HISS": 28.0, "r²SCAN": 26.0}}, {"charge": -2, "net_spin_μB": 1, "structure_in_HSE06": "One Hf lies 0.41 Å from a 6-fold site of Al, with 5 O at 2.10 to 2.33 Å and 3 Al at 2.58 to 2.63 Å. A 4-fold site of O is empty, 1.56 Å from the Hf. Of the host's other atoms, these have drawn apart: O–Al from 1.97 to 2.64 Å.", "relaxation_energy_eV": {"HSE06": 1.28, "DD-r²SCAN": 1.34, "HISS": 1.35, "r²SCAN": 1.25}, "phonon_energy_meV": {"HSE06": 41, "DD-r²SCAN": 41, "HISS": 42, "r²SCAN": 41}, "Huang_Rhys_factor": {"HSE06": 25.0, "DD-r²SCAN": 27.0, "HISS": 27.0, "r²SCAN": 24.0}}], "electron_capture": {"reaction": "Hf_Al–v_O(-1) + e⁻ → Hf_Al–v_O(-2)", "centre": "repulsive", "energy_released_eV": {"HSE06": 1.27, "DD-r²SCAN": 2.07, "HISS": 1.84, "r²SCAN": 1.02}, "barrier_on_the_curves_eV": {"HSE06": 0.0, "HISS": 0.05, "r²SCAN": 0.01}, "Marcus's_barrier_eV": {"HSE06": 0.0, "DD-r²SCAN": 0.09, "HISS": 0.04, "r²SCAN": 0.01}, "emitted_light_eV": {"DD-r²SCAN": 0.73, "HISS": 0.49}, "absorbed_light_that_frees_the_carrier_eV": {"HSE06": 2.59, "DD-r²SCAN": 3.47, "HISS": 3.25, "r²SCAN": 2.32}, "direct_multiphonon_cross_section_at_300_K_cm²": {"HSE06": 9.9e-18, "DD-r²SCAN": 1e-18, "HISS": 3.6e-18, "r²SCAN": 6.7e-18}, "its_range_among_the_hybrids_in_decades": 1.0, "in_HSE06": {"coupling_eV_per_u½Å": 0.013, "coupling_taken_at": "Hf_Al–v_O(-2)", "Sommerfeld_factor_at_300_K": 0.011, "coefficient_at_300_K_cm³_per_s": 1.9e-10, "cross_section_cm²": {"150 K": 2.9e-18, "450 K": 1.6e-17}, "its_activation_energy_near_300_K_eV": 0.04}}, "hole_capture": {"reaction": "Hf_Al–v_O(-2) + h⁺ → Hf_Al–v_O(-1)", "centre": "attractive", "energy_released_eV": {"HSE06": 6.84, "DD-r²SCAN": 8.08, "HISS": 7.6, "r²SCAN": 6.13}, "barrier_on_the_curves_eV": {"HSE06": "over 2.5", "DD-r²SCAN": "over 2.5", "HISS": "over 2.5", "r²SCAN": "over 2.5"}, "Marcus's_barrier_eV": {"HSE06": "over 2.5", "DD-r²SCAN": "over 2.5", "HISS": "over 2.5", "r²SCAN": "over 2.5"}, "emitted_light_eV": {"HSE06": 5.53, "DD-r²SCAN": 6.68, "HISS": 6.2, "r²SCAN": 4.83}, "its_width_at_0_K_eV": {"HSE06": 0.67, "DD-r²SCAN": 0.68, "HISS": 0.68, "r²SCAN": 0.66}, "absorbed_light_that_frees_the_carrier_eV": {"DD-r²SCAN": 9.42, "HISS": 8.95}, "doubts_on_the_cross_section": "In HSE06 the capture releases over three times its relaxation energy, where one vibration gives far too little, and other routes usually take over. An attractive centre often captures much faster through its hydrogen-like states.", "direct_multiphonon_cross_section_at_300_K_cm²": {"HSE06": "under 1e-24", "DD-r²SCAN": "under 1e-24", "HISS": "under 1e-24", "r²SCAN": "under 1e-24"}, "in_HSE06": {"coupling_eV_per_u½Å": 0.047, "coupling_taken_at": "Hf_Al–v_O(-1)", "Sommerfeld_factor_at_300_K": 31.0}}, "agreement_between_methods": {"the_level_lies": {"in the gap's upper half": "HSE06, DD-r²SCAN, HISS and r²SCAN"}, "the_lower_barrier_on_the_curves_is": {"the electron's": "HSE06, DD-r²SCAN, HISS and r²SCAN"}, "the_electron's_capture_is": {"not inverted": "HSE06 and r²SCAN", "inverted": "DD-r²SCAN and HISS"}, "the_hole's_capture_is": {"inverted": "HSE06, DD-r²SCAN, HISS and r²SCAN"}, "range_of_λ_among_the_hybrids_as_percent_of_its_mean": 6}, "atoms_in_HSE06": {"orbital_that_takes_the_carrier": "By Löwdin's projections at x = 0.5 and one k-point, which can make like atoms differ, it has 43% on Hf1 (mostly d), 16% on Al2 (mostly p), 11% on Al3 (mostly p) and 6% on Al1 (mostly p), and 1% on the half of the atoms that is furthest from the defect.", "bonds_and_near_distances_that_change_most_Å_from_-1_to_-2": ["O9–Al1 2.301 → 2.637", "O6–Al1 2.115 → 2.385", "Al2–Al1 3.024 → 2.757", "Hf1–Al1 2.877 → 2.630", "Al3–O3 2.109 → 2.274", "Al3–Al1 2.687 → 2.569", "Al3–O4 2.147 → 2.259", "O8–Al1 1.924 → 2.031", "Al2–O7 2.065 → 2.133"], "shortest_distances_between_a_vacancy's_neighbours_Å": ["Al–Hf 2.60 → 2.58 (2.65 in the perfect crystal)", "Al–Hf 2.62 → 2.59 (2.79 in the perfect crystal)", "Al–Al 2.69 → 2.57 (2.79 in the perfect crystal)", "Hf–Al 2.88 → 2.63 (3.50 in the perfect crystal)", "Al–Al 3.02 → 2.76 (3.22 in the perfect crystal)", "Al–Al 3.68 → 3.70 (3.50 in the perfect crystal)"], "columns": "atom | place at x = 0, in Å from the defect's middle | move to x = 1, in Å | moments at x = 0 and 1, in μB", "nearest_atoms": ["Hf1 | 0.58 0.01 -0.55 | 0.00 0.02 0.07 | 0.91 0.47", "Al1 | -1.37 -1.20 1.18 | 0.04 0.20 -0.18 | 0.15 0.13", "Al2 | -1.59 1.45 -0.26 | 0.00 -0.02 -0.01 | 0.20 0.06", "O1 | -0.13 1.54 -1.74 | 0.00 0.00 -0.03 | 0.07 0.01", "O2 | 0.08 -1.66 -1.69 | 0.01 0.02 0.00 | 0.05 0.05", "Al3 | 0.88 -0.02 2.03 | -0.06 -0.07 0.04 | 0.16 0.05", "O3 | 1.72 1.34 0.66 | 0.02 0.05 -0.04 | 0.06 0.04", "O4 | 1.68 -1.42 0.61 | 0.08 -0.05 -0.06 | 0.07 0.01", "O5 | 2.60 0.13 -1.63 | 0.01 0.01 -0.01 | 0.01 0.01", "O6 | -0.02 -1.41 2.79 | 0.04 -0.04 0.13 | 0.02 0.00", "O7 | -2.28 0.12 -1.69 | -0.08 0.00 -0.09 | 0.04 0.01", "O8 | -0.77 -2.92 0.55 | -0.01 0.02 -0.01 | 0.03 0.04", "O9 | -2.24 -2.65 2.74 | -0.02 -0.04 0.06 | 0.00 0.00"]}, "curves_in_HSE06": {"columns": "x | Q in u½Å | the cell's energy in eV above its own minimum, of Hf_Al–v_O(-1) | of Hf_Al–v_O(-2). Brackets mark a point that the curve leaves out, as one charge's electrons are changing their state there or before it, and a dash one that wasn't obtained.", "points": ["-1.57 | -3.42 | 2.638 | –", "-1.19 | -2.58 | 1.423 | –", "-0.79 | -1.73 | 0.612 | (2.678)", "-0.39 | -0.85 | 0.143 | 1.653", "0.00 | 0.00 | 0.000 | 0.880", "0.25 | 0.54 | 0.058 | 0.506", "0.50 | 1.09 | 0.230 | 0.230", "0.75 | 1.63 | 0.518 | 0.059", "1.00 | 2.17 | 0.924 | 0.000", "1.39 | 3.02 | 1.799 | 0.151", "1.77 | 3.84 | 2.959 | 0.616", "2.14 | 4.65 | 4.419 | 1.416", "2.52 | 5.47 | 6.254 | 2.617"]}, "host_crystal": {"primitive_cell_Å": ["-4.7596 0.0000 0.0000", "2.3798 -4.1219 0.0000", "-2.3798 1.3740 4.3321"], "supercell_matrix": [[-2, -3, -1], [0, 2, -1], [3, 0, -1]], "nearest_image_Å": 12.7, "means_over_directions_in_r²SCAN": {"optical_permittivity": 3.1, "static_permittivity": 10.1, "mean_longitudinal_optical_phonon_meV": 108}, "masses_of_one_band_and_valley_in_HSE06": {"electron": {"density_of_states": 0.38, "harmonic_mean": 0.38}, "hole": {"density_of_states": 2.1, "harmonic_mean": 0.9}}}, "notes_on_the_results": {"notes_with_values_in_HSE06_unless_they_name_another_method": ["This Hf_Al–v_O(-1) lies 0.42 eV above the lowest that was found at that charge, and so is metastable. The level between the two charges' lowest states is at 7.26 eV from the valence band's edge."]}, "run_times": ["HSE06 relaxation and search for lower electronic states in our DFT code, 4 runs (189 atoms): 22 to 31 s each on one H100.", "HSE06 in our DFT code: both charges' relaxations, the points of both curves, and the searches for lower electronic states (189 atoms): 223 s on one H100.", "HSE06 relaxation of the perfect supercell, and band edges in the primitive cell, in our DFT code (190 atoms): 22 s on one H200.", "HSE06 electron–phonon couplings with the band edges in our DFT code (189 atoms): 130 s on one H100.", "DD-r²SCAN in our DFT code: both charges' relaxations, the points of both curves, and the searches for lower electronic states (189 atoms): 336 s on one H100.", "DD-r²SCAN relaxation of the perfect supercell, and band edges in the primitive cell, in our DFT code (190 atoms): 14 s on one H200.", "HISS in our DFT code: both charges' relaxations, the points of both curves, and the searches for lower electronic states (189 atoms): 318 s on one H100.", "HISS relaxation of the perfect supercell, and band edges in the primitive cell, in our DFT code (190 atoms): 28 s on one H200.", "r²SCAN in our DFT code: both charges' relaxations, the points of both curves, and the searches for lower electronic states (189 atoms): 1,061 s on 32 vCPUs (AMD EPYC 9755).", "r²SCAN relaxation of the perfect supercell, and band edges in the primitive cell, in our DFT code (190 atoms): 12 s on 32 vCPUs (AMD EPYC)."]}